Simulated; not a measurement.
{"series": "A molecule parts over two of the surface's atoms (the proton's relay: H₂O; the surface: amorphous HfO₂ with 6.7 OH per nm²; the atoms to which its halves are drawn: Hf and OH)", "what_changes": "the etchant", "about": "These values are gathered from the members' own records, and the series may have further members that aren't given here. A pair of members is compared in the methods that have both. The methods disagree on it if two put it in opposite orders, each by more than any stated margin, and it's otherwise too close to tell if one is within that margin. Signs are counted likewise. A percentage is null where the mean size is within the margin. Agreement between methods doesn't show that they're right.", "quantities": [{"quantity": "the adsorption energy, in eV", "methods_and_checks": ["Plane-wave PAW DFT on slabs in the DFT code, with no zero-point terms. A learned potential proposed the structures, r²SCAN+rVV10 converged them, and any other method is a single point on those. This sort of step hasn't been checked against measurements. Where 17 saddles from the same search were set against experiments, mostly for small molecules on silicon and metals, r²SCAN+rVV10's energy from the gas was off by 0.38 eV on average (70% of their mean size), and too low in 16. RPBE has no dispersion term, so can put a state that dispersion binds, as it does a large adsorbed molecule, far too high. The methods' agreement is therefore also counted without it."], "members": [{"member": "HCl", "note": "Its own record lists a doubt.", "HSE06-D3(BJ)": -1.17, "rev-vdW-DF2": -1.08, "RPBE": -0.35, "ωB97M-V": -1.0}, {"member": "HF", "note": "Its own record lists a doubt.", "HSE06-D3(BJ)": -1.59, "rev-vdW-DF2": -1.54, "RPBE": -0.75, "ωB97M-V": -1.6}]}, {"quantity": "the reaction energy, in eV", "methods_and_checks": ["Plane-wave PAW DFT on slabs in the DFT code, with no zero-point terms. A learned potential proposed the structures, r²SCAN+rVV10 converged them, and any other method is a single point on those. This sort of step hasn't been checked against measurements. Where 17 saddles from the same search were set against experiments, mostly for small molecules on silicon and metals, r²SCAN+rVV10's energy from the gas was off by 0.38 eV on average (70% of their mean size), and too low in 16. RPBE has no dispersion term, so can put a state that dispersion binds, as it does a large adsorbed molecule, far too high. The methods' agreement is therefore also counted without it."], "members": [{"member": "HCl", "note": "Its own record lists a doubt. It's to the lowest product found, which is at another bond or site than the path. The path's own is -0.58 eV in r²SCAN+rVV10.", "r²SCAN+rVV10": -0.69, "HSE06-D3(BJ)": -0.8, "rev-vdW-DF2": -0.64, "RPBE": -0.64, "ωB97M-V": -0.71}, {"member": "HF", "note": "Its own record lists a doubt. It's to the lowest product found, which is at another bond or site than the path. The path's own is -0.58 eV in r²SCAN+rVV10.", "r²SCAN+rVV10": -0.75, "HSE06-D3(BJ)": -0.72, "rev-vdW-DF2": -0.72, "RPBE": -0.8, "ωB97M-V": -0.73}], "agreement": {"margin": 0.03, "all methods but RPBE": {"on_each_member's_sign": {"agree": 2, "disagree": 0}, "on_each_pair's_order": {"agree": 0, "disagree": 1}}, "all methods": {"on_each_member's_sign": {"agree": 2, "disagree": 0}, "on_each_pair's_order": {"agree": 0, "disagree": 1}}, "HSE06-D3(BJ) against r²SCAN+rVV10": {"on_each_member's_sign": {"agree": 2, "disagree": 0}, "on_each_pair's_order": {"agree": 0, "disagree": 1}, "mean_difference": -0.04, "mean_absolute_difference_as_percent_of_the_mean_size": 9.7, "mean_absolute_difference_in_changes_between_members_as_percent_of_their_mean_size": 233.3}, "rev-vdW-DF2 against r²SCAN+rVV10": {"on_each_member's_sign": {"agree": 2, "disagree": 0}, "on_each_pair's_order": {"agree": 1, "disagree": 0}, "mean_difference": 0.04, "mean_absolute_difference_as_percent_of_the_mean_size": 5.6, "mean_absolute_difference_in_changes_between_members_as_percent_of_their_mean_size": 33.3}, "ωB97M-V against r²SCAN+rVV10": {"on_each_member's_sign": {"agree": 2, "disagree": 0}, "on_each_pair's_order": {"agree": 0, "disagree": 0, "too_close_to_tell": 1}, "mean_difference": 0.0, "mean_absolute_difference_as_percent_of_the_mean_size": 2.8, "mean_absolute_difference_in_changes_between_members_as_percent_of_their_mean_size": 66.7}, "RPBE against r²SCAN+rVV10": {"on_each_member's_sign": {"agree": 2, "disagree": 0}, "on_each_pair's_order": {"agree": 1, "disagree": 0}, "mean_difference": 0.0, "mean_absolute_difference_as_percent_of_the_mean_size": 6.9, "mean_absolute_difference_in_changes_between_members_as_percent_of_their_mean_size": 166.7}}}]}